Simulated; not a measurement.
{"formula": "SnSe2", "space_group": "P-3m1", "property": "band gap under pressure", "method": {"name": "r²SCAN+rVV10, from cells of slightly less and more volume with the shape and atoms relaxed, at 0 K", "program": "dft", "known_error": "In our tests of r²SCAN on nine mostly stiff crystals without moments, the gap's dE/d ln V was on average 1.0 eV from the measured one and its dE/dP 7 meV per GPa, though a soft crystal's error per GPa can be many times that."}, "notes": ["Its molecules, chains or layers are only weakly bound to one another, so the modulus, and any slope per GPa, is rough.", "The slopes leave out spin–orbit coupling, which can change them."], "caution": "Some of these results are doubtful; see the notes after them.", "structure": {"cell": {"a": 3.825, "c": 6.233}, "sites": [["Sn", "1a", 0, 0, 0], ["Se", "2d", "1/3", "2/3", 0.2529]], "relaxed_in": "r²SCAN+rVV10", "starting_structure": "a measured one from the Crystallography Open Database"}, "values": {"gap_slope_with_pressure_meV_per_GPa": null, "gap_slope_with_log_volume_eV": null, "least_direct_gap_slope_with_log_volume_eV": -0.54, "hydrostatic_bulk_modulus_GPa": 25.0}, "ground_state": {"method": "r²SCAN+rVV10", "program": "dft", "energy_above_hull_meV_per_atom": 0, "band_gap_eV": 0.9, "band_gap_with_spin_orbit_eV": 0.87, "magnetic_order": "none"}, "notes_on_the_results": {"notes": ["With 2% less and more volume (steps of 0.02 in ln V), and the shape and atoms relaxed, the pressure changes by +0.56 and −0.44 GPa, which is a bulk modulus of 25.0 GPa. Each 1% of volume changes a by 0.10% and c by 0.80%.", "The r²SCAN+rVV10 gap changes by −75 meV when squeezed and by +37 meV when stretched. Those make no single slope, as the top of the valence bands moves to another k-point when stretched. The squeezed side alone gives a dE/d ln V of 3.76 eV and the stretched side 1.85, and neither counts as a result.", "The least direct gap changes by +7 meV when squeezed and by −14 meV when stretched, so its dE/d ln V is −0.54 eV and its dE/dP is 21.4 meV per GPa. The two sides differ, so that slope is rough.", "A slope of under 1 eV in the volume is within the method's error, so even its sign is unsure.", "The remaining notes are on the crystal's structure and ground state.", "At its size, the gap in r²SCAN+rVV10 is typically 20 to 40% too narrow, by our tests, and can be under half the real one."]}, "run_times": {"this_property": ["r²SCAN+rVV10 relaxation in a fixed cell, 5 runs (3 atoms, 576 k-points): from 5 s (1 step) to 13 s (4 steps) on 4 vCPUs (AMD EPYC), summing to 42 s.", "r²SCAN+rVV10 single point with band energies, 3 runs (3 atoms, 320 k-points): from 3 s (bands at 42 k-points) to 13 s (bands at 43 k-points) on 4 vCPUs, summing to 19 s.", "Together these used 4.1 vCPU-minutes."]}}